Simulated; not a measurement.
{"formula": "Li3CaFeN3", "space_group": "R-3", "property": "relaxed structure and formation energy", "method": {"name": "r²SCAN", "program": "dft", "known_error": "On magnetic metals in our tests, it missed measured formation enthalpies by 0.08 eV per atom and volumes by 2% on average. Its competing phases and elements may have used any of our builds. Put on one zero, their energies agreed within 0.13 meV per atom in nine of ten, but about one magnetic run in fifty ended in another state."}, "notes": ["A learned potential took the relaxation's first steps, and DFT finished it. No distortion of lower symmetry was looked for, except any that an order of spins or orbitals brings, so the crystal may be unstable against one.", "The hull is built from a list of measured and predicted phases of these elements, in the same method. Most of those were relaxed by a learned potential and then loosely by DFT, which in a few left the potential's cell as it was.", "In our tests the cohesive energies of 22 transition metals missed by 0.4 eV per atom on average, and a compound carries its elements' errors in proportion.", "The states at the Fermi level are averaged over about 0.1 eV.", "Our list of phases has no other structure of this formula, so none was compared.", "r²SCAN can give a metal moments that are too large, or that the real one lacks, and can choose the wrong order."], "caution": "Some of these results are doubtful; see the notes after them.", "values": {"formation_energy_eV_per_atom": -0.648, "energy_above_hull_meV_per_atom": 0, "cohesive_energy_eV_per_atom": 3.88, "band_gap_eV": 0.0, "states_at_fermi_level_per_eV_per_atom": 0.21, "unenhanced_sommerfeld_coefficient_mJ_per_K2_per_mol_of_atoms": 0.49, "density_g_per_cm3": 3.04, "volume_Å3_per_atom": 10.83, "magnetic_order": "ferromagnetic", "kind_of_order_is_decided_in_this_method": true, "net_moment_μB_per_formula_unit": 3.0, "dimensions_of_bonding": 3, "is_polar": false, "nearest_neighbours_Å": {"Fe–N": 1.76, "Li–N": 1.98, "Ca–N": 2.5}, "neighbours": {"Li": "4 N at 1.98 to 2.19 Å [LiN₄, with angles of 89 to 119°]", "Ca": "6 N (3 at 2.50 and 3 at 2.63 Å) [CaN₆ octahedron, angles 83 to 100°]", "Fe": "3 N at 1.76 Å, 3 Li at 2.45 Å and 1 Fe at 2.49 Å", "N": "1 Fe at 1.76 Å, 4 Li at 1.98 to 2.19 Å and 2 Ca at 2.50 and 2.63 Å"}, "shortest_distances_of_other_pairs_Å": {"Li–Li": 2.33, "Li–Ca": 2.98, "Ca–Ca": 3.3, "Ca–Fe": 3.49}, "lowest_mixture_of_other_formulas": [{"formula": "Li6FeN4", "space_group": "P4_2/nmc", "share_of_atoms": 0.458, "formation_energy_eV_per_atom": -0.508, "structure_is_from": "the Materials Project"}, {"formula": "Ca3FeN3", "space_group": "Cmcm", "share_of_atoms": 0.292, "formation_energy_eV_per_atom": -0.931, "structure_is_by_analogy": true}, {"formula": "Li3FeN2", "space_group": "Ibam", "share_of_atoms": 0.25, "formation_energy_eV_per_atom": -0.563, "structure_is_from": "the Materials Project"}], "energy_above_that_mixture_meV_per_atom": -3}, "structure": {"cell": {"a": 5.702, "c": 18.469}, "sites": [["Li", "18f", 0.0232, 0.3912, 0.3704], ["Ca", "6c", 0, 0, 0.1626], ["Fe", "6c", 0, 0, 0.4326], ["N", "18f", 0.0059, 0.3048, 0.5872]], "relaxed_in": "r²SCAN", "before_relaxation": {"source": "a guess, made by putting other elements into a known structure and scaling its cell", "space_group": "R-3", "cell": {"a": 5.765, "c": 18.662}, "sites": [["Li", "18f", 0.0236, 0.3924, 0.3711], ["Ca", "6c", 0, 0, 0.1626], ["Fe", "6c", 0, 0, 0.435], ["N", "18f", 0.0054, 0.3023, 0.5863]]}}, "notes_on_the_results": {"notes": ["Through its 4 N, Li shares edges with 3 Li, 2 Ca and 1 Fe, and corners with 6 Li (Li–N–Li 91 to 123°), 4 Ca and 2 Fe. Through its 6 N, Ca shares edges with 6 Li and 3 Ca, and corners with 12 Li and 6 Fe. Through its 3 N, Fe shares edges with 3 Li, and corners with 6 Li and 6 Ca.", "The formation energy is relative to bcc Li, fcc Ca, ferromagnetic bcc Fe and N₂ molecules.", "Its electrons could fill whole bands, but these overlap the next by at least 0.72 eV.", "Without a U, r²SCAN may turn an insulating nitride with moments into a metal: in our tests HSE06 opened a gap of over 0.3 eV in 12 of 40 such metals."]}, "run_times": {"relaxation_and_ground_state": ["The learned potential PET-OMat, first guess at the structure, which DFT may not use (16 atoms): 8 s on 4 vCPUs (AMD EPYC).", "r²SCAN single point, 2 runs (16 atoms): 15 s (200 k-points, light settings) and 16 s (4×4×4 k-mesh, spin-polarised) on 4 vCPUs (Intel Xeon).", "r²SCAN single point, 24 runs (spin-polarised): from 7 s (16 atoms, 256 k-points, light settings) to 3.5 min (64 atoms, 140 k-points) on 16 vCPUs (Intel Xeon), summing to 15 min.", "r²SCAN relaxation, 6 runs (spin-polarised): from 20 s (16 atoms, 245 k-points, 7 steps) to 5.1 min (64 atoms, 60 k-points, 18 steps) on 16 vCPUs (Intel Xeon), summing to 11 min.", "r²SCAN single point with band energies, 2 runs (16 atoms, 784 k-points, spin-polarised): 41 s (bands at 37 k-points) and 55 s (bands at 266 k-points) on 16 vCPUs (Intel Xeon).", "Together these used 7.6 vCPU-hours."]}}